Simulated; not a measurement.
{"formula": "Ag2SbBS4", "space_group": "Pmn2_1", "property": "surface energy and band edges", "of": {"face": "(1 0 0)", "termination": "half a plane of Ag, with S at 0.51 Å, SbBS2 at 2.10 Å, S at 3.68 Å, 2 Ag at 4.21 Å and S at 4.74 Å beneath it as cut"}, "method": {"name": "r²SCAN on a slab, with HSE06 for the band edges that are marked so", "program": "dft", "known_error": "In our tests on ten faces, ionisation energies were on average 0.4 eV off in HSE06 and 0.8 in r²SCAN, and up to 1.1 and 1.7 too low (MgO), and seven faces' affinities 0.3 and 0.4 eV off on average, and up to 0.9 and 1.2; the surface energy is untested."}, "notes": ["The band edges are the crystal's own, and leave out the face's states in the gap.", "The cut leaves half of one plane on each side, and a face that ends in a whole plane can have very different values.", "The cut breaks 10.3 Ag–S (2.55 to 2.61 Å) and 5.2 Sb–S (2.73 Å) bonds per nm², for the two new faces together.", "The slab is bare and stoichiometric. A learned potential (PET-OMat) chose its cut and starting positions, from which r²SCAN relaxed it, with its middle held. A reconstruction may have been missed.", "The values leave out spin–orbit coupling.", "The remaining notes are on the crystal's structure and ground state.", "r²SCAN puts Cu's and Ag's filled d levels too high, so such a compound's gap is typically 0.6 to 1.1 eV too narrow, and can close."], "caution": "Some of these results are doubtful; see the notes after them.", "values": {"surface_energy_J_per_m2": 0.49, "ionisation_energy_eV": 5.99, "electron_affinity_eV": 4.64, "ionisation_energy_hse06_eV": 6.44, "electron_affinity_hse06_eV": 4.53, "gap_at_face_eV": 1.17, "filled_surface_states_above_valence_top_eV": 0.19, "tensile_surface_stress_averaged_over_directions_N_per_m": -0.3, "outer_atoms_move_out_from_slab_middle_A": {"Ag": -1.1}}, "structure": {"cell": {"a": 8.461, "b": 6.434, "c": 6.02}, "sites": [["Ag", "4b", 0.2524, 0.1869, 0], ["Sb", "2a", 0, 0.2893, 0.4675], ["B", "2a", 0, 0.6552, 0.9903], ["S", "2a", 0, 0.371, 0.8803], ["S", "2a", 0, 0.6499, 0.3214], ["S", "4b", 0.1871, 0.8003, 0.9076]], "relaxed_in": "r²SCAN", "starting_structure": "a calculated one from the Alexandria database", "slab": {"atoms": 48, "thickness_A": 25.4, "surface_cell": {"a": 6.02, "b": 6.43, "gamma": 90.0}}}, "ground_state": {"method": "r²SCAN", "program": "dft", "energy_above_hull_meV_per_atom": 58, "magnetic_order": "none"}, "notes_on_the_results": {"notes": ["Relaxing moves Ag atoms by up to 1.3 Å, so the values are of a face that has rearranged, and may no longer end as it was cut.", "The surface stress isn't converged with thickness: a thinner slab gives -0.5 N/m.", "Another cut of this face, which the learned potential puts about as low or lower, wasn't calculated to the end or failed a check."]}, "run_times": {"this_property": ["The learned potential PET-OMat, first guess at the structure, which DFT may not use (16 atoms): 16 s on 4 vCPUs (AMD EPYC).", "The learned potential PET-OMat, screening and relaxations of candidate slabs, 3 runs (at most 128 atoms): from 68 s (1 face) to 9.5 min (12 faces) on 16 vCPUs (AMD EPYC), summing to 12 min.", "r²SCAN relaxation in a fixed cell, 8 runs (cell with vacuum): from 9 s (32 atoms, 6 k-points, 6 steps) to 50 s (48 atoms, 6 k-points, 7 steps) on 16 vCPUs, summing to 4.8 min.", "r²SCAN single point, 10 runs: from 13 s (16 atoms, 48 k-points) to 49 s (32 atoms, 8 k-points, cell with vacuum) on 4 vCPUs (Intel Xeon), summing to 4.9 min.", "r²SCAN single point, 8 runs: from 20 s (48 atoms, 8 k-points, cell with vacuum) to 5.4 min (48 atoms, 81 k-points, cell with vacuum) on 16 vCPUs, summing to 9.4 min.", "r²SCAN single point with band energies, 4 runs (48 atoms, cell with vacuum): from 39 s (8 k-points, bands at 14 k-points) to 83 s (16 k-points, bands at 16 k-points) on 16 vCPUs, summing to 4.3 min.", "r²SCAN single point with band energies, 2 runs (16 atoms, bands at 1 k-point): 12 s (24 k-points) and 17 s (54 k-points) on 4 vCPUs (Intel Xeon).", "HSE06 single point with band energies (16 atoms, 54 k-points, bands at 5 k-points): 36 s on 16 vCPUs (AMD EPYC).", "HSE06 single point, 4 runs (32 atoms, 4 k-points, cell with vacuum): 28 to 96 s each on 16 vCPUs, summing to 3.8 min.", "Together these used 9.6 vCPU-hours.", "These runs were for 5 cuts of its faces together."]}}